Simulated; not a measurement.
{"molecule": "ZnEt2", "what": "How diethylzinc (DEZ) ionises, takes up an electron and breaks into ions, in the gas", "formula": "C4H10Zn", "ligands": {"Et": "ethyl"}, "about": "Each species is calculated as one molecule in vacuum, in its lowest form found. Molecules are chosen to fill series, and some have never been made.", "series": ["The ions of MEt2, in the gas", "The ions of ZnEtX, in the gas", "The ions of ZnX2, in the gas", "The ions of ZnCp₂₋ₙEtₙ, in the gas", "The ions of ZnH₂₋ₙEtₙ, in the gas", "The ions of ZnMe₂₋ₙEtₙ, in the gas", "The ions of ZnEt₂₋ₙ(iPr)ₙ, in the gas", "The ions of ZnEt₂₋ₙ(tBu)ₙ, in the gas", "The ions of ZnEt₂₋ₙ(CF3)ₙ, in the gas", "The ions of ZnEt₂₋ₙ(vinyl)ₙ, in the gas", "The ions of ZnEt₂₋ₙPhₙ, in the gas", "The ions of ZnEt₂₋ₙ(SiH3)ₙ, in the gas", "The ions of ZnEt₂₋ₙ(SiMe3)ₙ, in the gas", "The ions of ZnEt₂₋ₙFₙ, in the gas", "The ions of ZnEt₂₋ₙClₙ, in the gas", "The ions of ZnEt₂₋ₙBrₙ, in the gas", "The ions of ZnEt₂₋ₙIₙ, in the gas", "The ions of ZnEt₂₋ₙ(NCO)ₙ, in the gas", "The ions of ZnEt₂₋ₙ(NH2)ₙ, in the gas", "The ions of ZnEt₂₋ₙ(NHMe)ₙ, in the gas", "The ions of ZnEt₂₋ₙ(NHtBu)ₙ, in the gas", "The ions of ZnEt₂₋ₙ(NMe2)ₙ, in the gas", "The ions of ZnEt₂₋ₙ(NEtMe)ₙ, in the gas", "The ions of ZnEt₂₋ₙ(NEt2)ₙ, in the gas", "The ions of ZnEt₂₋ₙ(OH)ₙ, in the gas", "The ions of ZnEt₂₋ₙ(OMe)ₙ, in the gas", "The ions of ZnEt₂₋ₙ(OEt)ₙ, in the gas", "The ions of ZnEt₂₋ₙ(OiPr)ₙ, in the gas", "The ions of ZnEt₂₋ₙ(OtBu)ₙ, in the gas", "The ions of ZnEt₂₋ₙ(OSiMe3)ₙ, in the gas", "The ions of ZnEt₂₋ₙ(SH)ₙ, in the gas", "The ions of ZnEt₂₋ₙ(SMe)ₙ, in the gas", "Ions by the loss of Et from MEt2, in the gas", "Ions by the loss of Et from ZnEtX, in the gas", "Ions by the loss of X from ZnEtX, in the gas", "Ions by the loss of X from ZnX2, in the gas"], "method": {"program": "PySCF 2.15.1, with density fitting. Our own code converges most of its orbitals, by direct minimisation, moves the atoms, and does some of its sums in a faster order.", "structures": "Relaxed in ωB97X-D3(BJ) and def2-TZVP (def2-SVP on C and H past 12 atoms), with core potentials beyond Kr, and with diffuse s and p functions for an anion. Differences of its forces gave the harmonic vibrations. Hirshfeld's charges and spins rest on spherical, spin-restricted Hartree–Fock atoms in their ground configurations, with fractional fillings.", "search": "A neutral's shapes, conformers and spins were searched with the learned potential OrbMol-v2, and then with DFT. Each ion was relaxed in its likely spins, first in def2-SVP, from the neutral's structure, from forms that the potential proposed and, with up to 8 atoms, from stretched and bent ones. It's the lowest form that any start reached, even if its bonds changed. Other isomers weren't searched for, and may lie lower.", "energies": "Differences of single points on those structures, with all electrons and scalar relativity (X2C), in x2c-TZVPPall with diffuse s, p and d functions (on H, x2c-TZVPall with a diffuse s). Each electronic state is the lowest found in ωB97X-D3(BJ), and the other methods start from it. Open shells are unrestricted, and so is a singlet where that was found to lower it. The main method is ωB97M-V, whose VV10 term is added after convergence, and B2GP-PLYP is a double hybrid. Each species has the spin that is lowest in ωB97M-V, unless all three other functionals put another lower. PBE0, and r²SCAN more so, tend to spread a hole or an extra electron too widely, which makes such ions too stable. An anion counts only if it holds its electron, in ωB97M-V and at its own structure, since the energy of one that doesn't depends on the basis.", "CCSD(T)": "On BHandHLYP's determinant of the same state, in x2c-QZVPPall with diffuse s to f functions (on H, x2c-TZVPPall with diffuse s and p). The empty orbitals are cut to the natural ones with fillings over about 10⁻⁴, and MP2 adds the rest. The valence is correlated, with the outer core of groups 1 to 12 and the filled d shell of groups 13 and 14. It isn't extrapolated to a complete basis.", "shared_terms": "Every method's value includes the same spin–orbit shift, from two-component X2C with Boettger's screening, in a split-valence basis, with 30% exact and 70% non-collinear Slater exchange, whose spin part is scaled where a transition metal's spin would otherwise change. In tests that scaling itself lowered a state by up to 0.14 eV (2% of an ionisation energy), and which states had it isn't recorded. The shift can also miss much of a degenerate level's lowering, which matters most in small radicals of heavy metals. Adiabatic values and thresholds are for 0 K, with the same unscaled zero-point energies. Vertical ones have none. An affinity is positive where the anion lies below the neutral.", "neutrals_whose_search_was_refined_in_PBE0-D3(BJ)_in_dft": ["ZnEt2", "ZnEt", "C2H5"]}, "checks_against_measurements": ["On 58 measured vertical ionisation energies of main-group molecules (all closed-shell, and mostly halides, hydrides and organics), ωB97M-V is off by a mean of 0.14 eV (1.3%), which passes the limit of 3% that was set beforehand, as do its trends. Its mean signed error is -0.7%, and its largest is 0.64 eV. Its differences between related molecules are 8% off, and 123 of the 123 that are clearly not zero have the right sign. The other methods' mean errors are PBE0-D3(BJ) 2.6% on 58, r²SCAN-D4 3.9% on 58, B2GP-PLYP-D3(BJ) 1.5% on 58, CCSD(T) 0.8% on 57.", "On 34 measured adiabatic ionisation energies of main-group molecules (mostly small hydrides, halides and alkyls, and none of Ga, In, Sn or Zn), ωB97M-V is off by a mean of 0.16 eV (1.6%), which passes the limit of 3% that was set beforehand, as do its trends. It had no case like this one, so this counts as unchecked.", "On 16 measured thresholds of dissociative ionisation (of halomethanes, three hydrides and three carbonyls), ωB97M-V is off by a mean of 0.25 eV (2.1%), which passes the limit of 3% that was set beforehand, as do its trends. It had no case like this one, so this counts as unchecked.", "Vertical affinities and the other thresholds have no check of their own."], "check_of_the_search": "120 of these molecules, of up to 25 atoms, were drawn at random and calculated again from other starts, with twice the search. Of 63 main-group ones, 59 kept their ionisation energies and adiabatic affinity within 0.05 eV (about 0.5% of an ionisation energy), and in 1 a value changed by over 0.2 eV or only one search found the ion. Of 57 with a transition metal, 54 kept their ionisation energies and adiabatic affinity within 0.05 eV (about 0.5% of an ionisation energy), and in none a value changed by over 0.2 eV or only one search found the ion.", "check_in_a_second_code": "Psi4 1.11 repeated ωB97M-V's single points for 56 small molecules drawn at random, from its own first guess and with no search for the electronic state. Of 99 adiabatic ionisation energies and affinities, 88 agree within 0.02 eV (about 0.2% of an ionisation energy, or 1% of an affinity), and 9 differ by over 0.1 eV. In 8 of those Psi4's total energies are the higher, as they would be if it stopped in a higher state. The median difference is 0.3 meV. ", "ionisation": {"vertical_ionisation_energy": {"eV": {"ωB97M-V": 8.7, "PBE0-D3(BJ)": 8.4, "r²SCAN-D4": 8.28, "B2GP-PLYP-D3(BJ)": 8.59, "CCSD(T)": 8.71}, "agreement": "They agree on its sign, and span 0.43 eV (5% of ωB97M-V's).", "of_which_eV": {"spin–orbit": 0.0}}, "adiabatic_ionisation_energy": {"eV": {"ωB97M-V": 8.19, "PBE0-D3(BJ)": 7.91, "r²SCAN-D4": 7.81, "B2GP-PLYP-D3(BJ)": 8.09, "CCSD(T)": 8.22}, "agreement": "They agree on its sign, and span 0.41 eV (5% of ωB97M-V's).", "of_which_eV": {"zero-point": -0.07, "spin–orbit": 0.0}}, "the_ion's_relaxation_from_the_neutral's_structure_in_ωB97M-V_eV": -0.44, "the_orbital_that_is_emptied_in_ωB97M-V": {"percent_on": {"C 2p": 80, "H 1s": 11, "C 2s": 5, "beyond the free atoms' filled and partly filled shells": 4}, "rms_radius_Å": 2.3, "without_that_electron_it_is_a": "doublet"}}, "attachment": {"notes": ["At the neutral's structure, ZnEt2⁻ isn't bound in these calculations, so no vertical affinity is given.", "The lowest form found of ZnEt2⁻ doesn't hold its electron in ωB97M-V."]}, "breaking": {"a_threshold_is": "The least energy that an electron has to bring, for two parts at rest in their lowest forms. An ion can appear later than that, since no barrier or rate of breaking is calculated, and attachment happens only at the molecule's resonances, which aren't calculated either. A negative threshold means that the step gives out energy. To break a bond into neutrals or an ion pair, an electron usually has to excite the molecule first, which can take several eV more than the energy given. Only the breaks that are listed were calculated, and another, such as one within a ligand or the loss of H2 or HX, may need less.", "breaks": [{"parts": [{"species": "ZnEt", "name": "ethylzinc", "spins": {"ZnEt": "doublet", "ZnEt⁺": "singlet", "ZnEt⁻": "singlet"}, "in_ωB97M-V_eV": {"adiabatic ionisation energy": 6.98, "adiabatic electron affinity": 0.78}}, {"species": "C2H5", "name": "ethyl radical", "spins": {"C2H5": "doublet", "C2H5⁺": "singlet", "C2H5⁻": "singlet"}, "in_ωB97M-V_eV": {"adiabatic ionisation energy": 7.99, "adiabatic electron affinity": -0.24}}], "thresholds": [{"bond dissociation energy at 0 K": "ZnEt2 → ZnEt + C2H5", "eV": {"ωB97M-V": 2.81, "PBE0-D3(BJ)": 2.66, "r²SCAN-D4": 2.55, "B2GP-PLYP-D3(BJ)": 2.73, "CCSD(T)": 2.92}, "agreement": "They agree on its sign, and span 0.37 eV (13% of ωB97M-V's).", "of_which_eV": {"zero-point": -0.16, "spin–orbit": 0.0}}, {"dissociative ionisation": "e⁻ + ZnEt2 → ZnEt⁺ + C2H5 + 2 e⁻", "eV": {"ωB97M-V": 9.78, "PBE0-D3(BJ)": 9.64, "r²SCAN-D4": 9.64, "B2GP-PLYP-D3(BJ)": 9.66, "CCSD(T)": 9.88}, "agreement": "They agree on its sign, and span 0.24 eV (2% of ωB97M-V's).", "of_which_eV": {"zero-point": -0.13, "spin–orbit": 0.0}, "dissociation_energy_of_ZnEt2⁺_into_these_in_ωB97M-V_eV": 1.59}, {"dissociative ionisation": "e⁻ + ZnEt2 → ZnEt + C2H5⁺ + 2 e⁻", "eV": {"ωB97M-V": 10.8, "PBE0-D3(BJ)": 10.82, "r²SCAN-D4": 10.83, "B2GP-PLYP-D3(BJ)": 10.81, "CCSD(T)": 11.01}, "agreement": "They agree on its sign, and span 0.21 eV (2% of ωB97M-V's).", "of_which_eV": {"zero-point": -0.13, "spin–orbit": 0.0}, "dissociation_energy_of_ZnEt2⁺_into_these_in_ωB97M-V_eV": 2.61}, {"dissociative attachment": "e⁻ + ZnEt2 → ZnEt⁻ + C2H5", "eV": {"ωB97M-V": 2.03, "PBE0-D3(BJ)": 1.95, "r²SCAN-D4": 1.87, "B2GP-PLYP-D3(BJ)": 2.0, "CCSD(T)": 2.1}, "agreement": "They agree on its sign, and span 0.23 eV (11% of ωB97M-V's).", "of_which_eV": {"zero-point": -0.22, "spin–orbit": 0.0}}, {"dissociative attachment": "e⁻ + ZnEt2 → ZnEt + C2H5⁻", "eV": {"ωB97M-V": 3.05, "PBE0-D3(BJ)": 3.04, "r²SCAN-D4": 2.99, "B2GP-PLYP-D3(BJ)": 3.07, "CCSD(T)": 3.14}, "agreement": "They agree on its sign, and span 0.15 eV (5% of ωB97M-V's).", "of_which_eV": {"zero-point": -0.2, "spin–orbit": 0.0}}, {"ion pair": "e⁻ + ZnEt2 → ZnEt⁻ + C2H5⁺ + e⁻", "eV": {"ωB97M-V": 10.02, "PBE0-D3(BJ)": 10.12, "r²SCAN-D4": 10.16, "B2GP-PLYP-D3(BJ)": 10.09, "CCSD(T)": 10.19}, "agreement": "They agree on its sign, and span 0.17 eV (2% of ωB97M-V's).", "of_which_eV": {"zero-point": -0.18, "spin–orbit": 0.0}}]}], "notes": ["In ωB97M-V the lowest dissociative ionisation here is e⁻ + ZnEt2 → ZnEt⁺ + C2H5 + 2 e⁻, at 9.78 eV. It's the lowest in the other methods too.", "In ωB97M-V the lowest dissociative attachment here is e⁻ + ZnEt2 → ZnEt⁻ + C2H5, at 2.03 eV. It's the lowest in the other methods too."]}, "structures": [{"species": "ZnEt2", "spin": "singlet", "in_ωB97X-D3(BJ)": {"parts": [{"part": "Zn", "count": 1, "Hirshfeld_charge_e": 0.48}, {"part": "Et", "count": 2, "distances_Å": {"Zn–C": 1.955}, "Hirshfeld_charge_e": -0.24}], "angles_degrees": {"C–Zn–C": [180]}, "zero_point_energy_eV": 3.521, "atoms_Å": "Zn 0.000 0.000 0.000; C -0.037 -0.073 -2.953; C 0.091 0.872 -1.747; H 0.022 0.466 -3.915; H 0.759 -0.837 -2.965; H -0.998 -0.616 -2.950; H -0.697 1.646 -1.793; H 1.045 1.428 -1.808; C -1.223 -1.900 1.903; C -0.090 -0.872 1.747; H -1.135 -2.723 1.173; H -1.233 -2.362 2.906; H -2.216 -1.445 1.751; H -0.188 -0.089 2.521; H 0.884 -1.356 1.947"}}, {"species": "ZnEt2⁺", "spin": "doublet", "⟨S²⟩_in_ωB97M-V": 0.78, "starts_relaxed": {"by the learned potential": 20, "by DFT": 3}, "in_ωB97X-D3(BJ)": {"parts": [{"part": "Zn", "count": 1, "Hirshfeld_charge_e": 0.59, "Hirshfeld_spin": 0.03}, {"part": "Et", "count": 2, "distances_Å": {"Zn–C": 2.063}, "Hirshfeld_charge_e": 0.21, "Hirshfeld_spin": 0.49}], "angles_degrees": {"C–Zn–C": [179]}, "zero_point_energy_eV": 3.454, "atoms_Å": "Zn 0.000 0.000 0.000; C 1.232 1.600 2.156; C 1.402 1.351 0.682; H 0.261 2.052 2.408; H 2.009 2.330 2.459; H 1.391 0.700 2.767; H 2.321 0.824 0.381; H 1.175 2.199 0.016; C -2.753 -1.069 -0.013; C -1.420 -1.342 -0.655; H -3.162 -0.081 -0.271; H -2.738 -1.188 1.081; H -3.468 -1.820 -0.404; H -1.356 -1.158 -1.739; H -0.927 -2.284 -0.367"}}], "run_times": ["ωB97X-D3(BJ) relaxations of a neutral species, with its vibrations, and its single points in four functionals and with spin–orbit coupling, and its ions at that structure, its Hartree–Fock orbitals and its dipole in small fields, in PySCF, 3 runs (7 to 15 atoms): 108 to 536 s each on 4 vCPUs (AMD EPYC).", "CCSD(T) in a quadruple-zeta basis, in PySCF, 9 runs (8 to 15 atoms): 55 to 11,630 s each on 16 vCPUs (AMD EPYC, Intel Xeon).", "search over the ions' shapes, conformers and spins, with the learned potential OrbMol-v2, 3 runs (7 to 15 atoms): 18 to 50 s each on 4 vCPUs (AMD EPYC).", "ωB97X-D3(BJ) relaxations of a cation, with its vibrations, and its single points in four functionals and with spin–orbit coupling, in PySCF, 3 runs (7 to 15 atoms): 83 to 761 s each on 4 vCPUs (AMD EPYC).", "ωB97X-D3(BJ) relaxations of an anion, in PySCF (15 atoms): 1,049 s on 4 vCPUs (AMD EPYC).", "ωB97X-D3(BJ) relaxations of an anion, with its vibrations, and its single points in four functionals and with spin–orbit coupling, in PySCF, 2 runs (7 to 8 atoms): 101 to 259 s each on 4 vCPUs (Intel Xeon).", "CCSD(T) in a quadruple-zeta basis, in PySCF, 3 runs (7 atoms): 15 to 39 s each on 4 vCPUs (AMD EPYC)."]}